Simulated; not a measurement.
{"formula": "Hf6MnTe2", "space_group": "P-62m", "property": "magnetic ground state among collinear orders", "method": {"name": "r²SCAN", "program": "dft", "known_error": "On metals of V to Ni other than oxides and halides in our tests, it told rightly whether a magnet has a net moment or is an antiferromagnet in 82 of 96, made strong magnets' net moments 14% too large on average, and gave moments to 13 of 22 that have no magnetic order. Its competing phases and elements may have used any of our builds. Put on one zero, their energies agreed within 0.13 meV per atom in nine of ten, but about one magnetic run in fifty ended in another state."}, "notes": ["The moments are spins alone, and a site's is that within a sphere whose radius is about 0.4 of its atom's shortest bond.", "A label such as Hf1 counts that element's sites, in the structure's order.", "The values with spin–orbit coupling rest on a further run, with no atom moved and the spins started along c. All the others leave it out.", "The polarisation is averaged over about 0.1 eV.", "Moments that are too large can reverse the polarisation's sign, as they do in iron.", "In our tests r²SCAN made most magnetic metals' net moments too large, a few by over half. A weak moment can be several times too large, and even a large one may not be real."], "caution": "Some of these results are doubtful; see the notes after them.", "structure": {"cell": {"a": 7.687, "c": 3.632}, "sites": [["Hf", "3f", 0.4013, 0, 0], ["Hf", "3g", 0.7595, 0, 0.5], ["Mn", "1a", 0, 0, 0], ["Te", "2d", "1/3", "2/3", 0.5]], "relaxed_in": "r²SCAN", "starting_structure": "a calculated one from the Open Quantum Materials Database"}, "values": {"magnetic_order": "ferromagnetic", "kind_of_order_is_decided_in_this_method": true, "net_moment_μB_per_formula_unit": 2.19, "magnetisation_T": 0.14, "site_moments_μB": {"Hf1": 0.04, "Hf2": -0.06, "Mn": 2.3}, "spin_polarisation_at_fermi_level_percent": 7, "with_spin_orbit": {"sizes_of_spin_moments_μB": {"Mn": 2.29}, "net_spin_moment_μB_per_formula_unit": 2.04}, "without_it_on_the_same_k_points": {"sizes_of_spin_moments_μB": {"Mn": 2.3}, "net_spin_moment_μB_per_formula_unit": 2.03}, "list_of_orders": [{"order": "parallel spins", "energy_meV_per_magnetic_atom": 0}, {"order": "spins opposed in none of the Mn–Mn pairs at 3.63 Å and 1/3 at 7.69 Å", "energy_meV_per_magnetic_atom": 9.3}, {"order": "spins opposed in none of the Mn–Mn pairs at 3.63 Å and 2/3 at 7.69 Å", "energy_meV_per_magnetic_atom": 16.0}, {"order": "spins opposed in half of the Mn–Mn pairs at 3.63 Å and none at 7.69 Å", "energy_meV_per_magnetic_atom": 106}, {"order": "spins opposed in all of the Mn–Mn pairs at 3.63 Å and 2/3 at 7.69 Å", "energy_meV_per_magnetic_atom": 190}]}, "ground_state": {"method": "r²SCAN", "program": "dft", "energy_above_hull_meV_per_atom": 35}, "notes_on_the_results": {"notes": ["By their coarse meshes of k-points, the list's energies can be several meV off.", "This is the lowest state found from 12 collinear starts. The list's distances and energies, per Mn, are from rougher runs with fewer k-points, on the structure relaxed from parallel spins. With the full k-points, and relaxed only where that promised a gain, the best other state of short period (spins opposed in none of the pairs at 3.63 Å and 2/3 at 7.69 Å) lies 27 meV per Mn higher. An order that turns over less often, as with two layers up and two down, or unevenly, as with one spin in four, lies closer to parallel spins, at +14.2 meV per Mn with the full k-points, but isn't counted as the best other state. The list leaves out further states, from +121 up."]}}